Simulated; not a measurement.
{"formula": "Y7PdSe5", "space_group": "Cmcm", "property": "electric field gradients and quadrupole couplings", "method": {"name": "r²SCAN+rVV10", "program": "dft", "known_error": "In our tests on 74 crystals, 83 quadrupole couplings of various elements lay typically 10% from the measured ones, and within 25% four times in five, though small ones can be far off."}, "notes": ["The gradients are for atoms at rest. Vzz is the tensor's principal value of largest size. A site's number counts its element's sites in the structure's order."], "caution": "Some of these results are doubtful; see the notes after them.", "values": {"sites": {"Y1": {"Vzz_1e21_V_per_m2": -1.39, "asymmetry": 0.36}, "Y2": {"Vzz_1e21_V_per_m2": 1.35, "asymmetry": 0.07}, "Y3": {"Vzz_1e21_V_per_m2": 3.44, "asymmetry": 0.69}, "Y4": {"Vzz_1e21_V_per_m2": -1.01, "asymmetry": 0.22}, "Pd": {"Vzz_1e21_V_per_m2": null}, "Se1": {"Vzz_1e21_V_per_m2": 3.81, "asymmetry": 0.46, "Vzz_axis": "towards a neighbouring Y"}, "Se2": {"Vzz_1e21_V_per_m2": 1.48, "asymmetry": 0.09, "Vzz_axis": "at 58° to its shortest bond (to Y)"}, "Se3": {"Vzz_1e21_V_per_m2": -1.13, "asymmetry": 0.13, "Vzz_axis": "along c"}}}, "structure": {"cell": {"a": 3.96, "b": 13.285, "c": 24.321}, "sites": [["Y", "4c", 0, 0.4627, 0.25], ["Y", "8f", 0, 0.0896, 0.6154], ["Y", "8f", 0, 0.1984, 0.1806], ["Y", "8f", 0, 0.3611, 0.5377], ["Pd", "4c", 0, 0.8046, 0.25], ["Se", "4a", 0, 0, 0], ["Se", "8f", 0, 0.2782, 0.0712], ["Se", "8f", 0, 0.4453, 0.6429]], "relaxed_in": "r²SCAN+rVV10", "starting_structure": "a calculated one from the Alexandria database"}, "ground_state": {"method": "r²SCAN+rVV10", "program": "dft", "energy_above_hull_meV_per_atom": 13, "magnetic_order": "none"}, "notes_on_the_results": {"notes": ["In 10²¹ V/m², Vzz comes out as −11.6 (asymmetry 0.59) at Pd. That isn't given as a value, since it's what is left of large parts that cancel, on which our codes have disagreed.", "By Löwdin's projections, Se1's p orbital along the axis of Vzz holds 1.57 electrons, and the two across it 1.57 each on average; Se2's p orbital along the axis of Vzz holds 1.54 electrons, and the two across it 1.56 each on average; Se3's p orbital along the axis of Vzz holds 1.56 electrons, and the two across it 1.55 each on average. These counts move charge from anions to cations, so they compare only between sites with like neighbours, and to about 0.03 electron. In our tests an imbalance of under 0.2 electron followed the gradient poorly.", "At Y1, Y2, Y3 and Y4, a coarser mesh of k-points may change the gradient by up to a quarter, or by 0.04 × 10²¹ V/m² where it is small."]}, "run_times": {"this_property": ["r²SCAN+rVV10 single point with electric field gradients, 2 runs (26 atoms): 38 s (96 k-points) and 56 s (216 k-points) on 16 vCPUs (Intel Xeon).", "r²SCAN+rVV10 single point (26 atoms, 150 k-points): 1.8 min on 16 vCPUs (Intel Xeon).", "Together these used 54 vCPU-minutes."]}}